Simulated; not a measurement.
{"formula": "LiAgCeCl6", "space_group": "P-31c", "property": "refractive index and optical absorption", "method": {"name": "r²SCAN+rVV10 by independent particles, moved to HSE06's gap, without excitons, local fields, phonons or spin–orbit coupling", "program": "dft", "known_error": "In our tests on 54 crystals with direct gaps over 1.2 eV, it missed the refractive index measured below the gap by 3% on average, while Abbe numbers were about a quarter too high, and absorption near the edge was often only half the measured."}, "notes": ["The onsets share the error of HSE06's gap. In our three tests on gaps that end in an empty f level, HSE06 without spin–orbit coupling lay 0 to 1.1 eV above the measured optical gap.", "The remaining notes are on the crystal's structure and ground state.", "r²SCAN+rVV10 puts Cu's and Ag's filled d levels too high, so such a compound's gap is typically 1 to 2 eV too narrow, and can close."], "caution": "Some of these results are doubtful; see the notes after them.", "structure": {"cell": {"a": 6.528, "c": 11.896}, "sites": [["Li", "2c", "1/3", "2/3", 0.25], ["Ag", "2b", 0, 0, 0], ["Ce", "2d", "2/3", "1/3", 0.25], ["Cl", "12i", 0.0095, 0.3491, 0.1268]], "relaxed_in": "r²SCAN+rVV10", "starting_structure": "a calculated one from the Alexandria database"}, "values": {"refractive_index_at_long_wavelengths": 2.05, "electronic_permittivity": 4.22, "refractive_index_at_589_nm": 2.36, "refractive_index_at_589_nm_by_polarisation": {"across c": 2.35, "along c": 2.39}, "birefringence_at_long_wavelengths": 0.005, "birefringence_at_589_nm": 0.036, "abbe_number": null, "onset_of_direct_absorption_at_1_per_μm_eV": 2.36, "onset_above_band_gap_eV": 0.16, "onset_of_direct_absorption_at_10_per_μm_eV": 2.43, "direct_absorption_at_589_nm_per_μm": 0, "efficiency_of_an_ideal_solar_cell_0.5_μm_thick_by_direct_absorption_percent": 14.8}, "ground_state": {"method": "r²SCAN+rVV10", "program": "dft", "energy_above_hull_meV_per_atom": 9, "magnetic_order": "none"}, "notes_on_the_results": {"notes": ["Every transition is moved up by 1.28 eV, which makes the least direct gap 2.21 eV, as in HSE06. That is also its band gap, to within 0.02 eV.", "The transition across r²SCAN+rVV10's least direct gap, at M, is forbidden or nearly so: its Kane energy 2|p|²/m is under 0.01 eV. No transition at that point up to 3.0 eV higher has a mean Kane energy of 1 eV.", "The polarisations' onsets lie close together: their spread, from where one reaches 1 per μm to where all do, is 0.01 eV.", "Up to 9 eV, the mean ε₂, smoothed by 0.1 eV, has peaks of 4.9 at 2.7 eV, 1.9 at 4.1 eV, 2.4 at 6.2 eV and 2.9 at 7.7 eV.", "The mean index rises by 0.4156 from 656 to 486 nm, for an Abbe number of 3.3, which doesn't count, since the crystal absorbs at or near those wavelengths.", "Sunlight (AM1.5G) offers 10.6 mA/cm² above the band gap of 2.20 eV, of which a film 500 nm thick on a mirror, with no reflection at its front, absorbs 8.5. With only the radiative loss of a perfect absorber with that gap, a film's efficiency would be 14.8%. That is as uncertain as the absorption near the edge.", "The shift exceeds the gap that it corrects, so the strength of the absorption near the edge is uncertain. r²SCAN+rVV10 misplaces the f levels of Ce, so the transitions from or to them are unreliable.", "Spin–orbit coupling, which is left out, narrows the least direct gap by 0.16 eV, and may move the onsets by as much. The absorption at 589 nm could then be much stronger."]}, "run_times": {"this_property": ["HSE06 single point with band energies (18 atoms, 48 k-points, bands at 3 k-points): 2.9 min on 16 vCPUs (Intel Xeon).", "r²SCAN+rVV10 single point with independent-particle optics (18 atoms, 75 k-points, 181 bands, k·p interpolation between the k-points): 1.9 min on 4 vCPUs (Intel Xeon).", "r²SCAN+rVV10 single point with independent-particle optics (18 atoms, 75 k-points, 1 k-point for the optics, 51 empty bands): 99 s on 4 vCPUs (Intel Xeon).", "Together these used 61 vCPU-minutes."]}}